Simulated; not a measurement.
{"step": "Al(CH3)3Br* → Al(CH3)3* + Br*", "face": "W(110)", "about": "Part of a network of reactions for the thermal atomic layer deposition of W on itself. The slab was cut from the crystal at rev-vdW-DF2's lattice (a = 3.172 Å), and is 6.7 Å thick, with its lowest 50% of atoms held. In rev-vdW-DF2's tests of this slab with Cl, CO and an adatom, a finer k-mesh than the energies' moved an energy of adsorption by up to 0.04 eV (2.1%), a wider cell (where the site was the same) by 0.010 eV (0.5%), and more held layers by 0.02 eV (0.8%), where the percentages are of those energies' mean size.", "method": "Plane-wave PAW DFT in our DFT code. rev-vdW-DF2 made the structures and vibrations, from starts that learned potentials proposed, and r²SCAN+rVV10, optB88-vdW and RPBE are single points on those structures. optB88-vdW is close kin to rev-vdW-DF2, so their agreement shows little, and RPBE has no dispersion, so it binds large fragments too weakly. A star marks what is adsorbed. Each fragment is alone in its cell on a clean face, where a film that grows is crowded and rough. Energies are electronic, with no zero-point energy unless they say so. The slab is W64, with its lowest 32 atoms held, in a cell of 1.14 nm² by 25 Å, with a dipole correction. Its k-mesh is 3×3 for structures and 3×3 for energies, which are extrapolated from a Gaussian smearing of 0.2 eV. Each energy had a search for lower electronic states. rev-vdW-DF2's also tested for a magnet, and the other methods have spin only where it found one. Wavenumbers are with the slab held still, so by the reduced mass the stretch of a bond to one of its atoms is too low, by up to about half where that atom is much the lighter. Reactants and products are each at their lowest found, and apart, from runs that aren't among those timed here. For a metal complex that any cycle doses, a whole silane, H2, O2, O3 and N2O, that is only among the forms in which it lands from the gas. Atoms count as bonded within 1.22 times the sum of their covalent radii plus 0.1 Å, and hollows of different stacking aren't told apart.", "search": "The learned potential PET-MAD began 18 scans and 40 guesses with the bonds half made, and refined the lowest, which it also tried at 24 other places. Another learned potential climbed from 32 copies of the lowest tops. DFT tried 3 of the lowest paths, and a lower one may exist. Moves between sites and conformers are taken to be faster than the step. One calculator jumped between all these structures, which is the likely cause of any warning on its trajectory's energy.", "known_errors": ["Against 15 barriers of small molecules on Ru, Rh, Ir and NiAl, derived from measurements (three are those of functionals that match molecular beams, one of them RPBE), the mean absolute error was 0.41 eV (46% of the mean size) in rev-vdW-DF2, 0.50 (55%) in r²SCAN+rVV10, 0.35 (39%) in optB88-vdW and 0.16 (18%) in RPBE. On average rev-vdW-DF2 put the 7 from the gas 0.56 eV (77%) too low, the 5 splittings on the surface 0.29 eV (31%) too low and the 3 recombinations 0.28 eV (22%) too high. In rev-vdW-DF2, 29 differences between them of over 0.2 eV (0.87 on average) were 58% off, and 86% had the right sign. So rev-vdW-DF2 missed our pass mark (0.2 eV and 25%, with differences under 50% off and 85% right in sign). RPBE met it. Trends between faces are barely tested. No measured case had a halogen, a precursor or a large ligand, or was on Mo or a silicide.", "In all 26 whole reactions that were checked against tabulated enthalpies (of metal halides, carbonyls and RuO₄), all four methods put the way from the gaseous precursor to the film too far uphill, by a mean 1.6 to 1.9 eV a molecule (47% to 57% of the mean size). Their spread doesn't show this error, and how it's shared among the steps is unknown.", "A random 162 steps were searched again on PET-MAD alone, about three times as hard and from another seed. In rev-vdW-DF2 its top was over 0.1 eV lower (about 14% of a typical barrier) in 24, and that much higher in 11. Only 10 of the lower ones were converged saddles that lead to the products, and those were at most 0.5 eV lower.", "As a test of the program alone, VASP made r²SCAN+rVV10 single points on the same structures for 1099 steps of smaller fragments without spin. Its barriers differed from our DFT code's by a mean 0.004 eV (0.6% of their mean size), and by at most 0.03."], "outcome": "On the lowest proposed path DFT found no saddle, and its start relaxed straight to the products. The top is no stationary point: DFT relaxed it with its reacting coordinates held where PET-MAD's path was highest, and with springs on any other bond within the adsorbate that was about to part.", "top_above_the_reactants_eV": {"r²SCAN+rVV10": 0.15, "RPBE": 0.21}, "reaction_energy_eV": {"rev-vdW-DF2": 0.06, "r²SCAN+rVV10": -0.01, "optB88-vdW": 0.05, "RPBE": 0.07, "range": "0.08 eV, of values near zero (0.07 eV without RPBE)", "signs": "too near zero to tell"}, "rates": {"about": "By transition-state theory, at kT/h over the highest in free energy of the top and the two sides, with no tunnelling, diffusion or count of equivalent paths. Where two fragments meet, a constant is per site, and is to be multiplied by both coverages. The adsorbate's atoms vibrate harmonically on a rigid slab, with imaginary modes and those under 50 cm⁻¹ raised to that, which understates the entropy of what is loosely bound.", "°C": [200, 300, 400], "forward": {"rev-vdW-DF2_zero_point_change_to_the_top_eV": -0.03, "rev-vdW-DF2_prefactor_over_the_top_at_300_°C_per_s": "2.6e+12", "log10_rate_constant_per_s": {"rev-vdW-DF2": [11.3, 11.5, 11.7], "r²SCAN+rVV10": [11.2, 11.4, 11.5], "optB88-vdW": [11.2, 11.5, 11.6], "RPBE": [10.6, 10.9, 11.1], "range": [0.7, 0.6, 0.6], "range_without_RPBE": [0.1, 0.1, 0.2]}}, "backward": {"rev-vdW-DF2_zero_point_change_to_the_top_eV": -0.02, "rev-vdW-DF2_prefactor_over_the_top_at_300_°C_per_s": "8.6e+12", "log10_rate_constant_per_s": {"rev-vdW-DF2": [12.3, 12.4, 12.5], "r²SCAN+rVV10": [11.4, 11.7, 11.9], "optB88-vdW": [12.1, 12.3, 12.4], "RPBE": [11.6, 11.8, 12.0], "range": [0.9, 0.7, 0.6], "range_without_RPBE": [0.9, 0.7, 0.6]}}}, "in_rev-vdW-DF2": {"apart": {"Al(CH3)3Br*": "Al to 3 W; Br to 3 W; C to 1 W; C to 2 W; H to 1 W", "Al(CH3)3*": "Al to 3 W; C to 1 W (×3)", "Br*": "Br to 3 W"}, "along_the_path": {"top": {"eV_against_the_top_on_the_structures_mesh": 0.0, "parting_Al1–Br2_Å": 3.42, "bonded": "Al to 3 W; Br to 2 W; C to 1 W; C to 3 W; H to 1 W (×2)"}, "after": {"eV_against_the_top_on_the_structures_mesh": -0.46, "parting_Al1–Br2_Å": 3.34, "bonded": "Al to 2 W; Br to 3 W; C to 1 W; C to 3 W"}}, "at_the_top": {"bonds_to_the_slab_Å": {"Al1–W(s)": [2.74, 2.75, 2.8], "Br2–W(s)": [2.64, 2.68], "C3–W(s)": [2.57], "C7–W(s)": [2.28, 2.56, 2.66], "H8–W(s)": [2.16], "H9–W(s)": [2.13]}, "own_bonds_Å": {"Al1–C3": 2.04, "Al1–C7": 2.43, "C7–H8": 1.15, "C7–H9": 1.15, "Al1–C11": 1.97}, "bader_charge_e": -0.77, "bader_charges_e": {"Al1": 1.79, "Br2": -0.5, "C3": -0.75, "C7": -0.6, "C11": -0.7}, "work_function_eV": {"clean": 5.02, "with_it": 4.46}, "d_band_centre_of_the_bonded_atoms_when_clean_eV": 0.0, "largest_move_of_a_slab_atom_Å": 0.09, "wavenumbers_cm-1": "24i 47 87 94 100 119 133 153 156 181 207 216 243 269 386 426 466 505 611 619 644 672 681 736 1167 1170 1186 1320 1369 1385 1395 1403 1450 2376 2437 2754 2771 2925 2927 2992 3001 3010", "structure_Å": "Al1 0.00 0.00 2.22; Br2 -0.84 3.31 2.28; C3 1.82 0.84 2.63; H4 2.62 1.38 2.08; H5 1.46 1.58 3.36; H6 2.35 0.03 3.16; C7 0.78 -2.27 1.88; H8 0.73 -3.41 2.05; H9 1.90 -2.08 2.03; H10 0.39 -2.01 2.90; C11 -1.02 -0.12 3.91; H12 -0.40 -0.37 4.78; H13 -1.83 -0.86 3.82; H14 -1.49 0.86 4.10; W(s) -0.37 -1.59 0.03; W(s) -1.29 0.96 -0.01; W(s) 1.50 1.01 0.08; W(s) -2.22 3.62 0.05; W(s) 0.60 3.59 0.04; W(s) 0.59 -4.16 0.03; W(s) 2.40 -1.63 0.01"}}, "notes": ["Past the top further bonds part, to give Al(CH3)2* + CH3* + Br*, so the path doesn't end at the equation's products, and any backward rate follows only from detailed balance."], "doubts": ["Some of these results are doubtful; see the notes after them."], "notes_on_the_results": {"doubts": ["Al(CH3)3Br* is 1.38 eV higher in rev-vdW-DF2 in the lowest pose found with no bond past the usual limit."]}, "run_times": ["a search for a fragment's poses with the learned potential PET-MAD (78 atoms): 552 s on 16 vCPUs (AMD EPYC).", "a search for a step's saddles with the learned potential PET-MAD (78 atoms): 946 s on 16 vCPUs (AMD EPYC).", "rev-vdW-DF2 search for a saddle and its ends in our DFT code, with the learned potential PET-MAD choosing the steps, 2 runs (78 atoms): 726 to 2,867 s each on 16 vCPUs (AMD EPYC, Intel Xeon).", "rev-vdW-DF2 relaxation of a slab in our DFT code (64 atoms): 78 s on 16 vCPUs (Intel Xeon).", "rev-vdW-DF2 single point on a slab in our DFT code, with a search for lower electronic states, 3 runs (64 to 78 atoms): 122 to 700 s each on 16 vCPUs (AMD EPYC, Intel Xeon).", "r²SCAN+rVV10 single point on a slab in our DFT code, with a search for lower electronic states, 2 runs (64 to 78 atoms): 151 to 190 s each on 16 vCPUs (AMD EPYC).", "optB88-vdW single point on a slab in our DFT code, with a search for lower electronic states, 2 runs (64 to 78 atoms): 45 to 100 s each on 16 vCPUs (AMD EPYC, Intel Xeon).", "RPBE single point on a slab in our DFT code, with a search for lower electronic states, 2 runs (64 to 78 atoms): 29 to 55 s each on 16 vCPUs (AMD EPYC).", "searches for saddles and their ends with a learned potential, and not DFT (78 atoms): 22 s on one shared H100.", "rev-vdW-DF2 force constants of an adsorbate by finite differences in our DFT code, 3 runs (78 atoms): 1,387 to 2,149 s each on 16 vCPUs (Intel Xeon)."]}